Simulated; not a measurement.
{"property": "binding energies and charge levels of a defect pair", "host": "silicon", "formula": "Si", "space_group": "Fd-3m", "defect": "Al on a site of Si next to B on a site of Si", "symbol": "Al_Si–B_Si", "method": "The defects' values and the gaps are calculated by DFT, and not measured. The main ones are the hybrid HSE06's, with r²SCAN's beside them where those were obtained. The program is the DFT code, a plane-wave PAW code, at 420 eV, with one mean-value k-point in each supercell. In every functional the cell is held at r²SCAN's lattice, and the host's sites and the distances between them are r²SCAN's. At each charge r²SCAN relaxed many starts in the small cell (sites, bonds made or broken, spins and random moves), and the best of those in the main cell. HSE06 then relaxed the best few at the charges that might be stable, with further starts where a carrier might settle on one atom. In the main cell the lowest states' energies add r²SCAN's change from that k-point to a 2×2×2 mesh. Charged cells have Kumagai and Oba's correction (Phys. Rev. B 89, 195205), by our own code, with the static permittivity. Band edges are the perfect crystal's in the same functional, a hybrid's from a coarse mesh plus r²SCAN's change to a fine one, and they aren't shifted to the measured gap. A state's change to the 2×2×2 mesh is less sure where it holds a carrier weakly, since r²SCAN then leaves a level partly filled on that mesh. As a check of the size, r²SCAN's lowest structures were relaxed again in the large cell. There is no spin–orbit coupling, dispersion term or vibrational energy. Each run's spin is collinear and fixed. Open shells with no net spin were tried only on dangling bonds in a covalent crystal, or where some moments had turned over by themselves. Holes on separate anions were mostly tried only with parallel spins, so their net spin is undecided.", "known_error": "Against 60 measured levels of pairs, most of them in Si and none a deep one in an oxide, this method's HSE06 missed by 0.09 eV on average and by at most 0.42, so close levels or spins may be in the wrong order, and 14 of the 60 came out metastable or at or beyond a band's edge. Against 18 measured binding energies HSE06 missed by 0.21 eV on average and by at most 0.74, nearly always binding too strongly. Other functionals' values weren't checked against measurements. Levels in wide-gap oxides and nitrides are probably less sure, since they move with the share of exact exchange. The large cell moved about 95% of r²SCAN's levels and bindings by 0.09 eV or less, though it tends to move a layered host's further. Searching 61 defects again, with three times the random moves, found a lower state in HSE06 for 5 of them, by 0.2 to 0.5 eV, and at 7 of 183 stable charges.", "definitions": "The two parts are nearest neighbours of their kinds of site, and an interstitial lies beside its partner or on an atom beside it. A binding energy is the separate parts' energy less the pair's, so it's positive where they attract. At a fixed charge the parts share it in the cheapest way that their counted states allow, which may leave a hole (h⁺) or an electron (e⁻) to the crystal. At a given Fermi level each has its own stable charge, and electrons come and go at that level. A neutral defect is the lowest of its neutral state and its charged ones with their carriers given to the crystal, at the band's edge or self-trapped. Each charge has the lowest sites, shape and spin that were found for it, so a level may join states on unlike sites. Levels are thermodynamic. Stable charges, structures and unlabelled values are HSE06's. A level at or just beyond an edge is of a localised state, and may lie inside the real gap, above all where HSE06's is too narrow. Another functional's values are for the same charges, from its own valence band, and may lie outside its own gap. They're left out where no such state was obtained in it, or its lowest isn't counted. A state isn't counted if a carrier has over 30% of its weight spread on the far half of the atoms, so shallow, hydrogen-like levels are missing, and such a donor or acceptor shows as charged across the gap. Nor is one in which the host breaks down at an extreme charge, by joining its anions with more holes than the parts bring or by further atoms leaving their sites, though most that have a milder charge's shape do count, as do most pairs with v_O at +2. Such states weren't searched in full. A state's energy is its cell's less the perfect cell's, with its electrons exchanged at the valence band's top and no reservoir for its atoms. Its nearest atoms are in Å from its middle. An atom's moment is the spin in its share of the cell, which can be a neighbour's dangling bond's. A small v is a vacancy.", "notes_with_values_in_HSE06_unless_they_name_another_method": [], "band_gap_eV": {"HSE06": 1.14, "r2SCAN": 0.77}, "binding_energies": {"at_fixed_charge": [{"reaction": "Al_Si(-1) + B_Si(-1) + 2 h⁺ → Al_Si–B_Si(0)", "binding_eV": {"HSE06": 0.24}}, {"reaction": "Al_Si(-1) + B_Si(-1) + h⁺ → Al_Si–B_Si(-1)", "binding_eV": {"HSE06": 0.16}}, {"reaction": "Al_Si(-1) + B_Si(-1) → Al_Si–B_Si(-2)", "binding_eV": {"HSE06": -0.27, "r2SCAN": -0.25, "r2SCAN_in_the_large_cell": -0.25}}], "by_fermi_level_in_HSE06": [{"fermi_level": "the valence band's top", "reaction": "Al_Si(-1) + B_Si(-1) → Al_Si–B_Si(0) + 2 e⁻", "binding_eV": {"HSE06": 0.24}}, {"fermi_level": "mid-gap", "reaction": "Al_Si(-1) + B_Si(-1) → Al_Si–B_Si(-2)", "binding_eV": {"HSE06": -0.27}}, {"fermi_level": "the conduction band's bottom", "reaction": "Al_Si(-1) + B_Si(-1) → Al_Si–B_Si(-2)", "binding_eV": {"HSE06": -0.27}}], "between_neutral_defects_in_HSE06": {"binding_eV": {"HSE06": 0.24}, "with_their_carriers_in_the_crystal": ["Al_Si(-1)", "B_Si(-1)"]}, "further_apart_in_r2SCAN": {"charge": -2, "about": "Some pairings beyond nearest neighbours, on the nearest pair's kinds of site, each relaxed once at its spin, with no search. A negative energy means that it's bound more strongly.", "pairings": [{"sites_apart_Å": 3.85, "energy_above_the_nearest_pair_eV": {"r2SCAN": 0.04}}, {"sites_apart_Å": 4.52, "energy_above_the_nearest_pair_eV": {"r2SCAN": 0.02}}, {"sites_apart_Å": 5.45, "energy_above_the_nearest_pair_eV": {"r2SCAN": -0.03}}]}}, "stable_charges_in_HSE06": [0, -1, -2], "charge_transition_levels": [{"transition": "(0/-1)", "above_valence_band_eV": {"HSE06": 0.09}, "below_conduction_band_in_HSE06_eV": 1.06}, {"transition": "(-1/-2)", "above_valence_band_eV": {"HSE06": 0.43, "r2SCAN": 0.3, "r2SCAN_in_the_large_cell": 0.33}, "below_conduction_band_in_HSE06_eV": 0.72}], "parts_alone": {"Al_Si": {"stable_charges_in_HSE06": [-1], "charge_transition_levels": []}, "B_Si": {"stable_charges_in_HSE06": [-1], "charge_transition_levels": []}}, "states": [{"method": "HSE06, with r²SCAN's change to the finer mesh in its energy", "charge": 0, "stable_for_fermi_levels_eV": [0.0, 0.09], "net_spin_μB": 0, "structure": "One Al lies on a 4-fold site of Si, with 1 B at 2.40 Å and 3 Si at 2.44 to 2.46 Å. One B lies 0.30 Å from a 4-fold site of Si, with 3 Si at 2.03 to 2.04 Å and 1 Al at 2.40 Å. Those two atoms are 2.40 Å apart.", "energy_eV": {"HSE06": 581.139}, "of_which_Kumagai_Oba_correction_eV": 0, "nearest_atoms": ["Al -0.70 0.68 0.70", "B 0.70 -0.68 -0.70", "Si 1.74 0.71 -1.74", "Si -0.72 -1.72 -1.72", "Si 1.73 -1.72 0.73", "Si -2.18 -0.57 2.18", "Si 0.58 2.17 2.18", "Si -2.18 2.17 -0.58"]}, {"method": "HSE06, with r²SCAN's change to the finer mesh in its energy", "charge": -1, "stable_for_fermi_levels_eV": [0.09, 0.43], "net_spin_μB": 1, "structure": "One B lies on a 4-fold site of Si, with 3 Si at 2.04 to 2.05 Å and 1 Al at 2.29 Å. One Al lies 0.30 Å from a 4-fold site of Si, with 1 B at 2.29 Å and 3 Si at 2.45 to 2.46 Å. Those two atoms are 2.29 Å apart. Its largest moments, in μB, are 0.27 on B and 0.12 on Al.", "energy_eV": {"HSE06": 581.224}, "of_which_Kumagai_Oba_correction_eV": 0.143, "nearest_atoms": ["B -0.66 0.66 0.66", "Al 0.66 -0.66 -0.66", "Si -1.75 -0.69 1.75", "Si 0.70 1.74 1.74", "Si -1.74 1.74 -0.70", "Si 2.17 0.56 -2.17", "Si -0.57 -2.16 -2.17", "Si 2.17 -2.16 0.57"]}, {"method": "HSE06, with r²SCAN's change to the finer mesh in its energy", "charge": -2, "stable_for_fermi_levels_eV": [0.43, 1.14], "net_spin_μB": 0, "structure": "One B lies on a 4-fold site of Si, with 3 Si at 2.04 Å and 1 Al at 2.15 Å. One Al lies 0.35 Å from a 4-fold site of Si, with 1 B at 2.15 Å and 3 Si at 2.46 Å. Those two atoms are 2.15 Å apart.", "energy_eV": {"HSE06": 581.652}, "of_which_Kumagai_Oba_correction_eV": 0.47, "nearest_atoms": ["B -0.62 0.62 0.62", "Al 0.62 -0.62 -0.62", "Si 0.64 1.75 1.75", "Si -1.76 1.75 -0.64", "Si -1.75 -0.64 1.75", "Si 2.16 -2.16 0.54", "Si -0.54 -2.16 -2.16", "Si 2.16 0.53 -2.16"]}], "search": {"charges_tried": [-4, -3, -2, -1, 0, 1, 2], "r2SCAN_relaxations_in_the_small_cell": 221, "r2SCAN_relaxations_in_the_main_cell": 11, "HSE06_relaxations": 3}, "host_crystal": {"lattice": "relaxed in r²SCAN", "primitive_cell_Å": ["0.0000 2.7221 -2.7221", "-2.7221 -2.7221 0.0000", "0.0000 2.7221 2.7221"], "atoms_Å": ["Si -2.0415 0.6805 -2.0416", "Si -0.6805 2.0416 2.0416"], "static_permittivity_in_r2SCAN_xx_yy_zz": [11.7, 11.7, 11.7], "supercells": {"small": {"atoms": 64, "nearest_image_Å": 10.9}, "main": {"atoms": 216, "nearest_image_Å": 16.3, "matrix": [[-3, -6, -3], [-3, 0, 3], [-3, 0, -3]], "k_point": [0.23, -0.23, -0.25]}, "large": {"atoms": 512, "nearest_image_Å": 21.8}}}, "run_times": ["search of many r²SCAN relaxations, four at a time, in the small cell, 11 runs (64 atoms): 233 to 766 s each on 16 vCPUs (AMD EPYC).", "r²SCAN relaxation, in the main cell, 15 runs: 70 to 227 s each on 8 vCPUs (AMD EPYC).", "HSE06 band edges, in the primitive cell (2 atoms): 7 s on 32 vCPUs (AMD EPYC).", "r²SCAN band edges, in the primitive cell, 2 runs (2 atoms): 6 to 14 s each on 32 vCPUs (AMD EPYC).", "HSE06 relaxation, in the main cell, 4 runs: 7 to 16 s each on one H100.", "r²SCAN single point, in the main cell on 2×2×2 k-points, 11 runs: 87 to 301 s each on 16 vCPUs (AMD EPYC).", "r²SCAN single point, in the main cell, 3 runs: 57 to 124 s each on 8 vCPUs (AMD EPYC).", "r²SCAN relaxation, in the large cell: 113 s on 32 vCPUs (AMD EPYC).", "r²SCAN relaxation, in the large cell, 3 runs: 9 to 14 s each on one H100."]}